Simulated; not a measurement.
{"formula": "C12H12Na2O14Rb2", "space_group": "P-1", "property": "orbital make-up of the electronic states", "method": {"name": "r²SCAN+rVV10, with Löwdin's projections of the states", "program": "our DFT code", "known_error": "In our tests on 61 crystals, our DFT code and VASP agreed within 0.05 eV on a centre and 1 point on a share nine times in ten, but another choice of orbitals often changes a share by 10 to 60% of itself, and typically moves a centre by 0.1 eV, or by 0.3 for an early metal's d and 0.7 for a metal's p."}, "notes": ["Our DFT code projects the states on free atoms' orbitals, made orthogonal by Löwdin's method, and our own script averages over energy, so counts and shares are approximate.", "A shell's centre is the mean energy of the middle 80% of its filled states, over all its element's atoms, and its marks are the means around their 10% and 90% points. Its count includes its share of the bonds, so a formally empty shell has one too.", "What a shell has below the lowest energy that is counted, as in the 2s bands of N, O and F, is left out, so its count can be short.", "Energies are from the valence-band top, and states are counted down to −12 eV, or −17 for Rb 4p. A shell may have gaps between its marks, so its centre is a mean and needn't be a level. Weight in a distant band can pull a mark far out, and the centre too.", "The shares of the highest filled and the lowest empty state are means over any states that are degenerate with them. Those within 0.3 eV can differ, since a flatter band nearby can outweigh that state.", "The rest of the states lies in shells that aren't named, such as most elements' outer s, or in no orbital, as between the atoms. Most metals' empty p shells aren't projected on, so their neighbours' counts and shares take in part of that weight.", "These states are calculated without spin–orbit coupling, which would split Rb 4p.", "The remaining notes are on the crystal's structure and ground state.", "The gap in r²SCAN+rVV10 is typically 20 to 30% too narrow, by our tests."], "values": {"filled_shells": {"Rb 4p": {"electrons_per_atom": 6.0, "centre_eV": -8.43, "lower_mark_eV": -8.7, "upper_mark_eV": -7.4}, "H 1s": {"electrons_per_atom": 0.6, "centre_eV": -5.23, "lower_mark_eV": -9.2, "upper_mark_eV": -2.5}, "C 2p": {"electrons_per_atom": 2.3, "centre_eV": -5.11, "lower_mark_eV": -8.9, "upper_mark_eV": -1.8}, "O 2p": {"electrons_per_atom": 4.7, "centre_eV": -3.02, "lower_mark_eV": -7.2, "upper_mark_eV": -0.4}}, "shares_within_0.3_eV_of_the_valence_band_top_percent": {"O 2p": 81, "C 2p": 15, "H 1s": 1, "the rest": 3}, "shares_within_0.3_eV_of_the_conduction_band_bottom_percent": {"C 2p": 52, "O 2p": 32, "H 1s": 6, "the rest": 10}, "shares_of_the_highest_filled_state_percent": {"O 2p": 75, "C 2p": 21, "the rest": 3}, "shares_of_the_lowest_empty_state_percent": {"C 2p": 52, "O 2p": 32, "H 1s": 7, "the rest": 9}}, "structure": {"cell": {"a": 5.831, "b": 8.362, "c": 10.181, "alpha": 71.95, "beta": 78.24, "gamma": 73.01}, "sites": [["Rb", "2i", 0.2075, 0.2128, 0.7092], ["Na", "2i", 0.2633, 0.8791, 0.5614], ["H", "1a", 0, 0, 0], ["H", "1h", 0.5, 0.5, 0.5], ["H", "2i", 0.0892, 0.604, 0.6677], ["H", "2i", 0.1992, 0.3823, 0.0041], ["H", "2i", 0.4148, 0.643, 0.8211], ["H", "2i", 0.4297, 0.204, 0.0723], ["H", "2i", 0.3734, 0.5481, 0.1003], ["C", "2i", 0.087, 0.1501, 0.1082], ["C", "2i", 0.2142, 0.3404, 0.2222], ["C", "2i", 0.2456, 0.1871, 0.354], ["C", "2i", 0.2417, 0.2725, 0.0954], ["C", "2i", 0.4056, 0.5251, 0.3087], ["C", "2i", 0.4068, 0.4434, 0.1952], ["O", "2i", -0.0195, 0.4526, 0.24], ["O", "2i", 0.0539, 0.8921, 0.7862], ["O", "2i", 0.079, 0.1931, 0.4548], ["O", "2i", 0.119, 0.0966, -0.0016], ["O", "2i", 0.3307, 0.6824, 0.2938], ["O", "2i", 0.4326, 0.0665, 0.3533], ["O", "2i", 0.496, 0.4176, 0.4209]], "relaxed_in": "r²SCAN+rVV10", "starting_structure": "a measured one from the Crystallography Open Database"}, "ground_state": {"method": "r²SCAN+rVV10", "program": "our DFT code", "energy_above_hull_meV_per_atom": 122, "magnetic_order": "none"}, "notes_on_the_results": {"notes": ["The highest energy at which Rb 4p holds most of the states is −8.20 eV, with no empty range between that and the next filled states."]}, "run_times": {"this_property": ["Our DFT code, r²SCAN+rVV10 single point with density of states (42 atoms, 60 k-points, 480-point k-mesh for the density of states): 1.9 min on 16 vCPUs (AMD EPYC)."]}}